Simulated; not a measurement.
{"formula": "NbP2S8", "space_group": "P-4n2", "property": "spin–orbit splittings at the band edges", "method": {"name": "r²SCAN with spin–orbit coupling", "program": "dft", "known_error": "In our tests on 11 semiconductors with no atom heavier than tellurium, r²SCAN's split-off energies were typically 5% under the measured ones (in Carrier and Wei, arXiv:cond-mat/0403409), while its gaps are usually too narrow, and its spin splittings have had only one test against measurement (Sakano et al., arXiv:1205.3005)."}, "notes": ["The bands, and so the gap, were made self-consistent with spin–orbit coupling, with no atom moved.", "Coordinates of k are in the reciprocal axes of the conventional cell.", "The remaining notes are on the crystal's structure and ground state.", "The gap in r²SCAN is typically 20 to 30% too narrow, by our tests."], "caution": "The crystal's structure or ground state is in some doubt; see the notes after the results.", "values": {"r²SCAN_gap_without_the_coupling_eV": 1.78, "r²SCAN_gap_with_the_coupling_eV": 1.78, "valence_top_at": "near k = (0, 0, 0.46)", "conduction_bottom_at": "A", "valence_spin_splitting_meV": 0, "conduction_spin_splitting_meV": 0, "conduction_spin_splitting_coefficient_α_eV_Å": "under 0.05"}, "structure": {"cell": {"a": 12.155, "c": 7.579}, "sites": [["Nb", "4f", 0.0832, 0.4168, 0.25], ["P", "8i", 0.075, 0.1737, 0.0746], ["S", "8i", 0.0095, 0.7762, 0.2863], ["S", "8i", 0.0214, 0.8537, 0.8456], ["S", "8i", 0.0582, 0.5591, 0.4868], ["S", "8i", 0.1843, 0.2874, 0.0089]], "relaxed_in": "r²SCAN", "starting_structure": "a measured one from the Crystallography Open Database"}, "ground_state": {"method": "r²SCAN", "program": "dft", "energy_above_hull_meV_per_atom": 0, "magnetic_order": "none"}, "notes_on_the_results": {"notes": ["Without the coupling, neither edge is a threefold level that lies clear of the other bands, so no split-off energy is given.", "Spins at the valence edge: the band's two branches lie within 1 meV of each other. The edge lies 0.035 Å⁻¹ from Z, where time reversal makes them meet, and 2.4 meV higher than the band there. That is more than the splitting, so the edge has been moved by something else, and no linear coefficient describes it.", "Spins at the conduction edge: the band's two branches lie within 1 meV of each other. Near A they have no splitting that is linear in k, or one with a coefficient under 0.05 eV Å. The fit gives about 0.038, which is too small to be resolved here.", "The remaining notes are on the crystal's structure and ground state.", "Its volume ends 7% larger than in the measured structure from which it began, which is beyond the usual error."]}, "run_times": {"this_property": ["r²SCAN+SOC single point with band energies (44 atoms, 8 k-points, with a search for the band edges over many further k-points): 5.9 min on 16 vCPUs (AMD EPYC)."]}}